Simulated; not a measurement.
{"formula": "Ti6P2N", "space_group": "C2/m", "property": "orbital make-up of the electronic states", "method": {"name": "r²SCAN, with Löwdin's projections of the states", "program": "our DFT code", "known_error": "In our tests on 61 crystals, our DFT code and VASP agreed within 0.05 eV on a centre and 1 point on a share nine times in ten, but another choice of orbitals often changes a share by 10 to 60% of itself, and typically moves a centre by 0.1 eV, or by 0.3 for an early metal's d and 0.7 for a metal's p."}, "notes": ["Our DFT code projects the states on free atoms' orbitals, made orthogonal by Löwdin's method, and our own script averages over energy, so counts and shares are approximate.", "A shell's centre is the mean energy of the middle 80% of its filled states, over all its element's atoms, and its marks are the means around their 10% and 90% points. Its count includes its share of the bonds, so a formally empty shell has one too.", "What a shell has below the lowest energy that is counted, as in the 2s bands of N, O and F, is left out, so its count can be short.", "Energies are from the Fermi level, and states are counted down to −12 eV. A shell may have gaps between its marks, so its centre is a mean and needn't be a level. Weight in a distant band can pull a mark far out, and the centre too.", "Densities of states are of both spins, and are converged to about 5%, except beside narrow peaks and in dips. Those at the Fermi level are averaged over about 0.1 eV, so beside a steep edge they take in its tail.", "The rest of the states lies in shells that aren't named, such as most elements' outer s, or in no orbital, as between the atoms. Most metals' empty p shells aren't projected on, so their neighbours' counts and shares take in part of that weight."], "structure": {"cell": {"a": 9.879, "b": 3.254, "c": 7.742, "beta": 90.41}, "sites": [["Ti", "4i", 0.0564, 0, 0.744], ["Ti", "4i", 0.3604, 0, 0.5518], ["Ti", "4i", 0.3662, 0, 0.9535], ["P", "4i", 0.248, 0, 0.2513], ["N", "2a", 0, 0, 0]], "relaxed_in": "r²SCAN", "starting_structure": "a calculated one, made by putting other elements into a structure from the Materials Project or the Crystallography Open Database and relaxing it with the learned potential PET-OMat"}, "values": {"filled_shells": {"Ti 3d": {"electrons_per_atom": 2.9, "centre_eV": -1.86, "lower_mark_eV": -5.3, "upper_mark_eV": -0.3}, "P 3p": {"electrons_per_atom": 3.8, "centre_eV": -4.37, "lower_mark_eV": -6.0, "upper_mark_eV": -2.4}, "N 2p": {"electrons_per_atom": 4.1, "centre_eV": -5.22, "lower_mark_eV": -6.3, "upper_mark_eV": -3.6}}, "states_at_the_fermi_level_per_eV_per_atom": 0.69, "mean_states_per_eV_per_atom_in_ranges_from_the_fermi_level": {"−1.5 to 0 eV": 0.83, "−0.3 to 0 eV": 0.7, "0 to 0.3 eV": 0.62, "0 to 1.5 eV": 0.72}, "shares_at_the_fermi_level_percent": {"Ti 3d": 92, "P 3p": 1, "N 2p": 1, "the rest": 6}, "states_at_the_fermi_level_per_eV_per_atom_of_its_element": {"Ti 3d": 0.95, "P 3p": 0.045, "N 2p": 0.052}}, "ground_state": {"method": "r²SCAN", "program": "our DFT code", "energy_above_hull_meV_per_atom": 23, "magnetic_order": "none"}, "notes_on_the_results": {"notes": ["Within 1.5 eV of the Fermi level the density of states, per eV and atom and averaged over about 0.1 eV, is highest (1.22) at +1.45 eV. Within 1.5 eV of the Fermi level it is lowest (0.49) at +0.60 eV."]}, "run_times": {"this_property": ["Our DFT code, r²SCAN single point with density of states (9 atoms, 720 k-points, 3,969-point k-mesh for the density of states): 42 s on 16 vCPUs (AMD EPYC)."]}}